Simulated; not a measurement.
{"formula": "C32H34N4O6", "space_group": "P-1", "property": "band gap", "method": {"name": "HSE06, without phonons or spin–orbit coupling, but for the values that name the coupling", "program": "dft", "known_error": ""}, "notes": ["Coordinates of k are in the reciprocal axes of the conventional cell."], "values": {"band_gap_eV": 2.57, "gap_type": "indirect", "valence_top_at": "Γ", "conduction_bottom_at": "zone-boundary point k = (0, 0.5, 0.5)", "least_direct_gap_eV": 2.61, "least_direct_gap_at": "Γ", "band_gap_with_spin_orbit_eV": 2.57}, "structure": {"cell": {"a": 6.849, "b": 6.975, "c": 15.209, "alpha": 77.68, "beta": 82.96, "gamma": 70.93}, "sites": [["C", "2i", 0.0055, 0.1166, 0.3457], ["C", "2i", 0.026, 0.3058, 0.8506], ["C", "2i", 0.0309, 0.7053, 0.5322], ["C", "2i", 0.0289, 0.6536, 0.2377], ["C", "2i", 0.0732, 0.725, 0.983], ["C", "2i", 0.0919, 0.147, 0.418], ["C", "2i", 0.125, 0.6787, 0.0781], ["C", "2i", 0.1918, 0.1454, 0.1189], ["C", "2i", 0.1935, 0.7617, 0.6759], ["C", "2i", 0.229, 0.5929, 0.558], ["C", "2i", 0.2377, 0.5942, 0.2569], ["C", "2i", 0.3033, 0.0245, 0.4389], ["C", "2i", 0.3327, 0.6186, 0.0979], ["C", "2i", 0.3895, 0.5761, 0.1858], ["C", "2i", 0.4242, 0.0837, 0.1177], ["C", "2i", 0.4963, 0.0254, 0.2132], ["H", "2i", 0.0262, 0.3189, 0.5264], ["H", "2i", 0.0877, 0.3337, 0.7069], ["H", "2i", 0.0925, 0.0003, 0.3065], ["H", "2i", 0.1189, 0.2766, 0.1529], ["H", "2i", 0.1328, 0.0184, 0.1522], ["H", "2i", 0.187, 0.2621, 0.8652], ["H", "2i", 0.2609, 0.7783, 0.7336], ["H", "2i", 0.3262, 0.4755, 0.521], ["H", "2i", 0.3376, 1.0022, 0.7878], ["H", "2i", 0.3797, 0.8963, 0.4035], ["H", "2i", 0.4194, 0.1497, 0.2509], ["H", "2i", 0.4517, 0.606, 0.0438], ["H", "2i", 0.4393, 0.4988, 0.3495], ["H", "2i", 0.4771, 0.212, 0.0812], ["H", "2i", 0.4633, 0.8853, 0.2499], ["H", "2i", 0.4928, 0.955, 0.0818], ["H", "2i", 0.4482, 0.4697, 0.801], ["O", "2i", 0.1318, 0.2034, 0.0268], ["O", "2i", 0.2001, 0.7032, 0.9194], ["O", "2i", 0.2845, 0.5587, 0.3433], ["N", "2i", 0.3097, 0.6181, 0.6292], ["N", "2i", 0.4, 0.067, 0.4958]], "relaxed_in": "r²SCAN+rVV10", "starting_structure": "a measured one from the Crystallography Open Database"}, "ground_state": {"method": "r²SCAN+rVV10", "program": "dft", "energy_above_hull_meV_per_atom": 197, "band_gap_eV": 1.75, "magnetic_order": "none"}, "notes_on_the_results": {"notes": ["Spin–orbit coupling doesn't change the gap in r²SCAN on this structure, and so is taken not to change HSE06's.", "The remaining notes are on the crystal's structure and ground state.", "Its volume ends 9% smaller than in the measured structure from which it began. The calculation leaves out thermal and zero-point expansion."]}, "run_times": {"this_property": ["HSE06 single point with band energies (76 atoms, 18 k-points, bands at 7 k-points): 24 s on 32 vCPUs (AMD EPYC).", "r²SCAN single point, 2 runs (76 atoms): 14 s (18 k-points) and 39 s (60 k-points) on 16 vCPUs (Intel Xeon).", "r²SCAN single point with band energies, 2 runs (76 atoms, 18 k-points): 40 s (bands at 71 k-points) and 61 s (bands at 44 k-points) on 16 vCPUs (Intel Xeon).", "r²SCAN+SOC single point with band energies (76 atoms, 18 k-points, with a search for the band edges over many further k-points): 41 s on 16 vCPUs (Intel Xeon).", "Together these used 65 vCPU-minutes.", "Of these, the runs added for a study of the band edges with spin–orbit coupling (methods run: r²SCAN, r²SCAN+SOC) used 52 vCPU-minutes.", "A calculation may also rest on runs that weren't added for it."]}}